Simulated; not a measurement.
{"formula": "Y4CTeSe2", "space_group": "P2/m", "property": "plasma frequency and Fermi velocity", "method": {"name": "r²SCAN", "program": "The DFT code and BoltzTraP2 26.3.1", "known_error": "In our tests on 28 metals, its plasma frequencies missed the measured ones by 13% in the median and were mostly too high, most of all in the magnets Fe and FeSn, at 1.7 and 2.6 times the measured."}, "notes": ["BoltzTraP2 interpolated the bands from 793 irreducible k-points. The sums over the Fermi surface are at 300 K, without spin–orbit coupling. The plasma frequency is Drude's, unscreened. All electrons are taken to have one mean free path λ, which isn't calculated. Correlations that make electrons heavier are left out."], "values": {"plasma_frequency_eV": 2.86, "rms_fermi_velocity_1e5_m_per_s": 4.72, "resistivity_times_mean_free_path_1e-16_ohm_m2": 30.1, "lowest_plasma_frequency_eV": 2.16, "highest_plasma_frequency_eV": 3.18, "resistivity_times_mean_free_path_along_best_axis_1e-16_ohm_m2": 24.6, "resistivity_times_mean_free_path_along_worst_axis_1e-16_ohm_m2": 48.5}, "structure": {"cell": {"a": 6.978, "b": 3.975, "c": 7.241, "beta": 109.28}, "sites": [["Y", "2m", 0.2302, 0, 0.7971], ["Y", "2n", 0.2158, 0.5, 0.2061], ["C", "1a", 0, 0, 0], ["Te", "1f", 0, 0.5, 0.5], ["Se", "1e", 0.5, 0.5, 0], ["Se", "1g", 0.5, 0, 0.5]], "relaxed_in": "r²SCAN", "starting_structure": "a calculated one from the Alexandria database"}, "ground_state": {"method": "r²SCAN", "program": "dft", "energy_above_hull_meV_per_atom": 90, "magnetic_order": "none"}, "notes_on_the_results": {"notes": ["The plasma frequency is 3.18 eV at 6° from a, 3.11 along b and 2.16 at 6° from the normal to the ab plane, with a root mean square of 2.86. On their own k-mesh, these sums have 0.33 states per eV and atom at the Fermi level.", "The resistivity times λ is 24.6 × 10⁻¹⁶ Ω m² at 8° from a, 26.1 along b and 48.5 at 8° from the normal to the ab plane, with a harmonic mean of 30.1."]}, "run_times": {"this_property": ["r²SCAN single point with band energies, 5 runs (8 atoms, 240 k-points): from 9 s (bands at 300 k-points) to 19 s (bands at 793 k-points) on 16 vCPUs, summing to 68 s.", "BoltzTraP2, band interpolation and Boltzmann transport, 3 runs (8 atoms, 2 bands): from 3 s (113 irreducible k-points) to 5 s (793 irreducible k-points) on 4 vCPUs (AMD EPYC), summing to 11 s.", "Together these used 19 vCPU-minutes."]}}